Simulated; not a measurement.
{"formula": "Y3AlO6", "space_group": "Cmc2_1", "property": "point defect", "of": {"defect": "interstitial O"}, "method": {"name": "r²SCAN supercell at one k-point, searched from several starting structures in PBEsol, relaxed in VASP, given its energies by single points in our DFT code, corrected for its size, and set against HSE06's band edges", "program": "VASP 6.6.1 for the supercells' structures, with our DFT code for their energies, our DFT code for the band edges and the permittivity, and pydefect 0.10.1 for the correction", "known_error": "This sort of defect wasn't checked systematically, but donors' levels deeper than 0.1 eV were 0.4 eV from measured ones on average, and anion vacancies' 0.6 eV; formation energies were 0.5 eV off for Schottky and Frenkel pairs, nearly all in halides, and a like calculation of neutral oxygen vacancies was 0.8 eV off. All those tests but the oxygen vacancies' had VASP's energies for the supercells, and not our DFT code's. The cells weren't relaxed again in our DFT code, which would usually change the energies only slightly."}, "notes": ["Charges from +2 to −2 were calculated, in a supercell of 80 atoms whose images lie 10.3 Å apart. There, at one mean-value k-point, away from Γ, VASP relaxed 18 defect structures with PBEsol, and then, with r²SCAN, the best at each charge that the defect held. A relaxation stops, often at its first step in the second functional, once it is predicted to gain under 4 meV more in the first or 8 meV in the second, and that gain is counted. One that runs out of steps may have up to 50 meV left. The size correction (after Kumagai and Oba) uses a static permittivity of 12.8 to 13.7 by axis.", "The remaining notes are on the crystal's structure and ground state.", "The gap in r²SCAN is typically 20 to 30% too narrow, by our tests."], "caution": "Some of these results are doubtful; see the notes after them.", "structure": {"cell": {"a": 8.818, "b": 11.051, "c": 5.355}, "sites": [["Y", "4a", 0, 0.1032, 0], ["Y", "8b", 0.1927, 0.3941, 0.0447], ["Al", "4a", 0, 0.3056, 0.5813], ["O", "4a", 0, 0.2864, 0.2539], ["O", "4a", 0, 0.4548, 0.7065], ["O", "8b", 0.153, 0.238, 0.7453], ["O", "8b", 0.1605, 0.0157, 0.2738]], "relaxed_in": "r²SCAN", "starting_structure": "a calculated one from the Materials Project"}, "values": {"host_band_gap_eV": 6.08, "stable_charges": [2, 1, 0, -2], "transition_levels": [{"charges": "+2/+1", "above_valence_band_eV": 0.62, "below_conduction_band_eV": 5.45}, {"charges": "+1/0", "above_valence_band_eV": 0.96, "below_conduction_band_eV": 5.11}, {"charges": "0/-2", "above_valence_band_eV": 2.41, "below_conduction_band_eV": 3.67}], "formation_energy_with_fermi_level_at_valence_band_top_eV": {"+2": 1.08, "+1": 1.71, "0": 2.67, "-1": 5.23, "-2": 7.48}, "formation_energy_with_fermi_level_in_mid_gap_eV": 1.41, "growth_for_these_energies": {"favours_the_defect": "most", "chemical_potentials_from_elements_at_0_K_eV": {"O": -1.1}, "in_equilibrium_with": ["the phases into which the crystal would decompose, in its place", "O₂ gas at 1000 K and 1 bar"]}, "opposite_growth": {"chemical_potentials_from_elements_at_0_K_eV": {"O": -5.55}, "in_equilibrium_with": ["the phases into which the crystal would decompose, in its place", "solid Y₂O₃ from the Materials Project", "solid YAlO₃ from the Materials Project", "solid YAl₂ from the Materials Project"], "adds_to_formation_energy_eV": 4.45}, "unpaired_electrons": {"+2": 0, "+1": 1, "0": 0, "-2": 0}}, "ground_state": {"method": "r²SCAN", "program": "our DFT code", "energy_above_hull_meV_per_atom": 15, "magnetic_order": "none"}, "notes_on_the_results": {"notes": ["Aligned by the mean electrostatic potential, HSE06's valence-band top lies 0.76 eV below r²SCAN's, and its conduction-band bottom 0.21 eV above r²SCAN's, whose gap is 5.10 eV with the supercell's settings. Unless it is said below, a deep level stays put while those edges move, so its depth changes by that edge's shift.", "The formation energies and levels are from single points in our DFT code with r²SCAN, at the same k-point, on the structures that VASP relaxed: the perfect cell's and the defect's at charges of +2, +1, 0, −1 and −2. The elements' energies are our DFT code's too, as the chemical potentials are. The structures, the spins, the orbitals that decide which states count and the relaxation that follows a capture are VASP's. So are r²SCAN's own gap and band edges above, and the energy by which the perfect crystal traps a carrier, which therefore compares only roughly with the energies here.", "The level (0/−2) takes more than one electron at once (negative U), and there the charge −1 lies 0.15 eV higher.", "At a charge of −2, it has 1 Al at 1.84 Å and 5 Y at 2.43 to 2.64 Å. At a charge of 0, it has 1 O at 1.48 Å. At a charge of +1, with one unpaired electron and 65% of the atoms' spin on two O, it has 1 O at 1.43 Å. At a charge of +2, it has 2 O at 1.49 Å.", "These energies put the crystal 15 meV per atom above its competing phases of other formulas, which is within the functional's error, so it is taken as level with them, which narrows the chemical potentials' range or fixes them. From its element at 0 K, whatever else that would form, it costs 1.10 eV less.", "At a charge of 0 the defect can capture an electron from the conduction-band bottom, which frees 3.52 eV. Its luminescence isn't settled, since with the atoms held the charge of −1 didn't stay on the defect, so these numbers are only for information. The atoms then move, and give 3.80 eV to phonons, which is more than that, so it gives off no light. Of that relaxation, 0.24 eV is the correction for the cell's size, mostly for the ions' polarisation beyond it. The motion and its forces are only those within the cell. By the forces that set off that motion, the phonons' mean energy is 23 meV, and so the Huang–Rhys factor is 166. The two states' parabolas cross 0.01 eV up, which is the classical barrier to capture without light. Any error in HSE06's gap passes into these energies. This capture is at the level (0/−1), 2.56 eV above the valence-band top and 3.52 eV below the conduction-band bottom. That isn't among the levels above, since the state at a charge of −1 misses being stable by 0.15 eV where it comes nearest. In that state, with one unpaired electron and 58% of the atoms' spin on one O, it has 1 Al at 1.88 Å, 1 O at 2.21 Å and 3 Y at 2.49 Å.", "O₂ is taken as no richer than at 1000 K and 1 bar, and all else is at 0 K. With the Fermi level less than 2.33 eV below the conduction-band bottom its energy is below zero, so it would form until it had pushed the Fermi level back.", "The level (+2/+1) lies inside r²SCAN's own valence band, and would leave the gap if it moved with that edge to HSE06's. By this method, the last hole at a charge of +2 is bound hardly more deeply, if at all, than one that traps itself in the perfect crystal, which gains 0.62 eV with its self-interaction avoided. So it may belong or pass to the host, and that charge may not be stable. Each charge's spin was chosen at a k-point that splits degenerate levels, and in PBEsol unless another came close there, so a higher one may be the true one. Only its likeliest places were calculated, so a lower one may have been missed. Only the nearest neighbours are listed, so longer bonds may be left out. HSE06 often makes so wide a gap too narrow, by a few tenths of an eV or, in the widest, by over 2 eV, so levels may lie further from one edge or both than is given, and one just inside the true gap may be missed. The edges' error also passes into the formation energies of charged states, and of those with a shallow or localised carrier.", "The remaining notes are on the crystal's structure and ground state.", "Learned potentials relaxed some other structures of this formula and put them higher, and DFT didn't calculate them, so one may still be lower."]}, "run_times": {"this_property": ["Our DFT code, r²SCAN single point, 7 runs: from 19 s (20 atoms, 48 k-points) to 54 s (81 atoms, 1 k-point, spin-polarised, charged cell) on 4 vCPUs (Intel Xeon), summing to 4.1 min.", "Our DFT code, HSE06 single point with band energies (20 atoms, 36 k-points, bands at 5 k-points): 1.9 min on 16 vCPUs (AMD EPYC).", "Our DFT code, r²SCAN single point with band energies (20 atoms, 90 k-points, bands at 4 k-points): 14 s on 4 vCPUs (AMD EPYC 9R45).", "Our DFT code, r²SCAN DFPT Γ-point phonons, permittivity and Born charges with their ground state (20 atoms, 48 k-points, further k-points of its own for the field's response): 39 s on 16 vCPUs (AMD EPYC).", "pydefect, finite-size charge corrections, 17 runs: 2 to 3 s each on 4 vCPUs, summing to 37 s.", "Its runs, timed or not, include those on the perfect crystal, and any on an element, but not those behind its hull of competing phases."]}}